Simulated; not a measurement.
{"formula": "Zr3C2", "space_group": "Fddd", "property": "electric field gradients and quadrupole couplings", "method": {"name": "r²SCAN", "program": "dft", "known_error": "In our tests on 74 crystals, 83 quadrupole couplings of various elements lay typically 10% from the measured ones, and within 25% four times in five, though small ones can be far off."}, "notes": ["The gradients are for atoms at rest. Vzz is the tensor's principal value of largest size. A coupling is the size of eQVzz/h, for the isotope's tabulated quadrupole moment Q (Stone, IAEA, INDC(NDS)-0833, 2021). A site's number counts its element's sites in the structure's order."], "caution": "Some of these results are doubtful; see the notes after them.", "structure": {"origin_choice": 2, "cell": {"a": 6.649, "b": 9.473, "c": 19.99}, "sites": [["Zr", "16e", 0.3645, 0.125, 0.125], ["Zr", "32h", 0.1182, 0.3653, 0.2051], ["C", "16g", 0.125, 0.125, 0.0424], ["C", "16g", 0.125, 0.125, 0.3747]], "relaxed_in": "r²SCAN", "starting_structure": "a calculated one from the Open Quantum Materials Database"}, "values": {"sites": {"Zr1": {"Vzz_1e21_V_per_m2": -7.5, "asymmetry": 0.05, "Vzz_axis": "along b (towards a neighbouring C)", "isotope": "91Zr", "quadrupole_coupling_size_MHz": 31.9, "highest_NQR_line_MHz": 9.57}, "Zr2": {"Vzz_1e21_V_per_m2": -7.35, "asymmetry": 0.09, "Vzz_axis": "towards a neighbouring C", "isotope": "91Zr", "quadrupole_coupling_size_MHz": 31.3, "highest_NQR_line_MHz": 9.37}, "C1": {"Vzz_1e21_V_per_m2": -0.52, "asymmetry": 0.8}, "C2": {"Vzz_1e21_V_per_m2": 0.64, "asymmetry": 0.63}}}, "ground_state": {"method": "r²SCAN", "program": "dft", "energy_above_hull_meV_per_atom": 0, "magnetic_order": "none"}, "notes_on_the_results": {"notes": ["At C1 and C2, a coarser mesh of k-points may change the gradient by up to a quarter, or by 0.04 × 10²¹ V/m² where it is small."]}, "run_times": {"this_property": ["r²SCAN single point with electric field gradients, 2 runs (20 atoms): 13 s (288 k-points) and 21 s (720 k-points) on 16 vCPUs (AMD EPYC)."]}}